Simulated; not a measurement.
{"formula": "CsCeTeS", "space_group": "P-6m2", "property": "Bader charges", "method": {"name": "r²SCAN+rVV10, with Bader's analysis of the density", "program": "our DFT code", "known_error": "In our tests on over 100 crystals, our DFT code's and VASP's mean charges of an element differed by 0.01 e in the median, and by about 0.3 e at most, in perchlorates, where our DFT code's match a calculation with all the electrons."}, "notes": ["A Bader charge is not an oxidation state: in a salt it's usually smaller, and in an alloy it also counts how the atoms share the space.", "Our own script averages the atoms' charges, and gives any maximum of the density on a bond between two like atoms of a non-metal or metalloid to those atoms.", "The values leave out spin–orbit coupling.", "The remaining notes are on the crystal's structure and ground state.", "r²SCAN leaves the 4f electron of trivalent Ce at the Fermi level, which can make an insulator a metal. A partly filled 4f shell has several states in r²SCAN, and a calculation can end in one that is up to 0.1 eV per atom above the lowest.", "r²SCAN+rVV10 can choose the wrong magnetic order, or give one to a crystal that really has none."], "caution": "The crystal's structure or ground state is in some doubt; see the notes after the results.", "values": {"mean_charges_e": {"Cs": 0.77, "Ce": 1.79, "Te": -1.2, "S": -1.36}, "mean_basin_volumes_Å3": {"Cs": 39.1, "Ce": 22.2, "Te": 47.6, "S": 35.8}}, "structure": {"cell": {"a": 4.443, "c": 16.952}, "sites": [["Cs", "1a", 0, 0, 0], ["Cs", "1d", "1/3", "2/3", 0.5], ["Ce", "2i", "2/3", "1/3", 0.2277], ["Te", "2g", 0, 0, 0.3387], ["S", "2h", "1/3", "2/3", 0.1456]], "relaxed_in": "r²SCAN+rVV10", "starting_structure": "a calculated one from the Open Quantum Materials Database"}, "ground_state": {"method": "r²SCAN+rVV10", "program": "our DFT code", "energy_above_hull_meV_per_atom": 27, "magnetic_order": "antiferromagnetic", "kind_of_order_is_decided_in_this_method": false}, "notes_on_the_results": {"notes": ["The remaining notes are on the crystal's structure and ground state.", "The magnetic order is undecided, since the states that were compared may fill their orbitals differently.", "Beside the open 4f shell of trivalent Ce, the gap in r²SCAN+rVV10 usually opens at the 4f levels, and one of this size was typically a third of HSE06's in our tests."]}, "run_times": {"this_property": ["Our DFT code, r²SCAN+rVV10 single point with Bader charges (16 atoms, 80 k-points, spin-polarised): 3.4 min on 16 vCPUs (Intel Xeon)."]}}